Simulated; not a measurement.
{"formula": "MgTiO3", "space_group": "R-3", "property": "point defect", "of": {"defect": "Li on Mg's site"}, "method": {"name": "HSE06 supercell at one k-point, with the atoms held where r²SCAN left them after a search in PBEsol, and corrected for its size", "program": "VASP 6.6.1, with our DFT code for the band gap and the permittivities, and pydefect 0.10.1 for the correction", "known_error": "Only two deep acceptors' levels were checked, which were 0.06 and 0.13 eV deeper than measured; it binds localised holes less deeply than our study in r²SCAN, by up to 2 eV in the widest gaps."}, "notes": ["Charges from +3 to −1 were calculated, in a supercell of 80 atoms whose images lie 10.1 Å apart. There, at one mean-value k-point, away from Γ, VASP relaxed twelve defect structures with PBEsol, and then, with r²SCAN, the best at each charge that the defect held. A relaxation stops, often at its first step in the second functional, once it is predicted to gain under 4 meV more in the first or 8 meV in the second, and that gain is counted. One that runs out of steps may have up to 50 meV left. The size correction (after Kumagai and Oba) uses a static permittivity of 12 to 21 by axis.", "This Li has no valence electron left to give once the defect's charge is −1, so at +1 the further holes are on the host's atoms, some of which may have formed a new bond. Only the nearest neighbours are listed, so longer bonds may be left out.", "In such a compound of Ti, HSE06's gap may be too wide as well as too narrow, and the levels' depths err with it.", "The remaining notes are on the crystal's structure and ground state.", "In a wide-gap oxide of Ti, V, Nb, Ta, Mo or W, the gap in r²SCAN is typically 0 to 15% below the measured edge of absorption, by our tests."], "caution": "Some of these results are doubtful; see the notes after them.", "values": {"host_band_gap_eV": 5.31, "stable_charges": [1, -1], "further_charges_may_be_stable": true, "transition_levels": [{"charges": "+1/-1", "above_valence_band_eV": 0.92, "below_conduction_band_eV": 4.39}]}, "structure": {"cell": {"a": 5.054, "c": 13.879}, "sites": [["Mg", "6c", 0, 0, 0.1454], ["Ti", "6c", 0, 0, 0.356], ["O", "18f", 0.0177, 0.3717, 0.92]], "relaxed_in": "r²SCAN", "starting_structure": "a measured one from the Crystallography Open Database"}, "ground_state": {"method": "r²SCAN", "program": "our DFT code", "energy_above_hull_meV_per_atom": 0, "magnetic_order": "none"}, "notes_on_the_results": {"notes": ["VASP then ran HSE06 on three of the defect's structures and on the perfect cell, with the atoms held. Those are the states that were stable in r²SCAN or might become so, and the hybrid hasn't tested any other charge. The valence-band top is the perfect cell's highest level, moved by r²SCAN's step from its k-point to the true top, and the gap of 5.3 eV is HSE06's by our DFT code.", "As the Fermi level rises through the gap, the defect's charge goes from +1 to −1. (+1/−1) lies 0.92 eV above the valence-band top and 4.39 eV below the conduction-band bottom. It takes more than one electron at once, but there the charge 0 lies 0.06 eV higher, so near that a negative U isn't shown.", "Counting from the valence-band top, the study from r²SCAN's energies, in the same gap, has (+1/0) unsettled at 0.55 eV; (0/−1) at 0.98 eV. That study's energy at a charge of 0 isn't plain r²SCAN's, whose self-interaction tends to spread a carrier. The trapped hole's energy is taken from its orbital, as calculated in the same structure without that carrier.", "At a charge of −1, it has 6 O at 2.06 to 2.24 Å, where Mg had 6 O at 2.05 to 2.15 Å. At a charge of +1, it has 6 O at 2.01 to 2.26 Å, where Mg had 6 O at 2.05 to 2.15 Å, and one O atom has moved 0.7 Å off its site.", "At a charge of +1, HSE06 leaves a force of 1.1 eV/Å, net of any in the perfect cell, on an atom, so that state might gain up to some tenths of an eV by relaxing. With self-interaction taken out, the study in r²SCAN traps a hole 0.98 eV from the valence-band top, at a charge of 0. Methods can differ by half an eV or more on such a carrier, even on one structure."]}, "run_times": {"this_property": ["Our DFT code, r²SCAN single point (10 atoms, 98 k-points): 4 s on 4 vCPUs (AMD EPYC).", "Our DFT code, HSE06 single point with band energies (10 atoms, 4×4×4 k-mesh, bands at 4 k-points): 26 s on 16 vCPUs (AMD EPYC).", "Our DFT code, r²SCAN single point with band energies (10 atoms, 6×6×6 k-mesh, bands at 4 k-points): 7 s on 4 vCPUs (AMD EPYC).", "Our DFT code, r²SCAN DFPT Γ-point phonons, permittivity and Born charges with their ground state (10 atoms, 98 k-points, 98-point k-mesh for the density and further k-points of its own for the field's response): 7 s on 16 vCPUs (AMD EPYC).", "pydefect, finite-size charge corrections, 22 runs: 1 to 3 s each on 4 vCPUs, summing to 48 s.", "Its runs, timed or not, include those on the perfect crystal, and the semilocal search for the defect's structures."]}}